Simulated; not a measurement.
{"formula": "Pd6Au2BP", "space_group": "R-3", "property": "orbital make-up of the electronic states", "method": {"name": "r²SCAN, with Löwdin's projections of the states", "program": "our DFT code", "known_error": "In our tests on 61 crystals, our DFT code and VASP agreed within 0.05 eV on a centre and 1 point on a share nine times in ten, but another choice of orbitals often changes a share by 10 to 60% of itself, and typically moves a centre by 0.1 eV, or by 0.3 for an early metal's d and 0.7 for a metal's p."}, "notes": ["Our DFT code projects the states on free atoms' orbitals, made orthogonal by Löwdin's method, and our own script averages over energy, so counts and shares are approximate.", "A shell's centre is the mean energy of the middle 80% of its filled states, over all its element's atoms, and its marks are the means around their 10% and 90% points. Its count includes its share of the bonds, so a formally empty shell has one too.", "Energies are from the Fermi level, and states are counted down to −12 eV, or −17 for B 2p and P 3p. A shell may have gaps between its marks, so its centre is a mean and needn't be a level. Weight in a distant band can pull a mark far out, and the centre too.", "Densities of states are of both spins, and are converged to about 5%, except beside narrow peaks and in dips. Those at the Fermi level are averaged over about 0.1 eV, so beside a steep edge they take in its tail.", "The rest of the states lies in shells that aren't named, such as most elements' outer s, or in no orbital, as between the atoms. Most metals' empty p shells aren't projected on, so their neighbours' counts and shares take in part of that weight.", "These states are calculated without spin–orbit coupling, which would split Au 5d."], "values": {"filled_shells": {"Pd 4d": {"electrons_per_atom": 9.2, "centre_eV": -2.99, "lower_mark_eV": -5.4, "upper_mark_eV": -1.2}, "Au 5d": {"electrons_per_atom": 9.7, "centre_eV": -4.11, "lower_mark_eV": -5.5, "upper_mark_eV": -1.8}, "B 2p": {"electrons_per_atom": 2.3, "centre_eV": -4.79, "lower_mark_eV": -6.5, "upper_mark_eV": -1.4}, "P 3p": {"electrons_per_atom": 3.5, "centre_eV": -5.24, "lower_mark_eV": -7.0, "upper_mark_eV": -1.0}}, "states_at_the_fermi_level_per_eV_per_atom": 0.29, "mean_states_per_eV_per_atom_in_ranges_from_the_fermi_level": {"−1.5 to 0 eV": 0.9, "−0.3 to 0 eV": 0.26, "0 to 0.3 eV": 0.28, "0 to 1.5 eV": 0.3}, "shares_at_the_fermi_level_percent": {"Pd 4d": 48, "P 3p": 14, "B 2p": 7, "Au 5d": 6, "the rest": 25}, "states_at_the_fermi_level_per_eV_per_atom_of_its_element": {"Pd 4d": 0.24, "Au 5d": 0.084, "B 2p": 0.21, "P 3p": 0.41}}, "structure": {"cell": {"a": 6.503, "c": 12.381}, "sites": [["Pd", "18f", 0.0449, 0.2775, 0.0999], ["Au", "6c", 0, 0, 0.2941], ["B", "3a", 0, 0, 0], ["P", "3b", 0, 0, 0.5]], "relaxed_in": "r²SCAN", "starting_structure": "a calculated one from the Alexandria database"}, "ground_state": {"method": "r²SCAN", "program": "our DFT code", "energy_above_hull_meV_per_atom": 63, "magnetic_order": "none"}, "notes_on_the_results": {"notes": ["Within 1.5 eV of the Fermi level the density of states, per eV and atom and averaged over about 0.1 eV, is highest (2.10) at −1.45 eV. Within 1.5 eV of the Fermi level it is lowest (0.22) at +1.35 eV."]}, "run_times": {"this_property": ["Our DFT code, r²SCAN single point with density of states (10 atoms, 7×7×7 k-mesh, 13×13×13 k-mesh for the density of states): 22 s on 16 vCPUs (AMD EPYC)."]}}